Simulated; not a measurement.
{"formula": "Li2AuCd2", "space_group": "C2/m", "property": "Mössbauer parameters", "of": {"nucleus": "197Au"}, "method": {"name": "r²SCAN", "program": "dft", "known_error": "Those of linear gold(I) were 11 to 38% too small, and those of square-planar gold(III) up to 1.9 mm/s off, most of all where the measured one is near zero."}, "notes": ["Spin–orbit coupling is left out, which can move the gradients at and beside Au. In our tests it moved some heavy elements' by next to nothing, and Bi's in Bi₂Se₃ by over half.", "The line was fitted to shifts from −1.47 to +2.45 mm/s, so one outside that range may be further off."], "values": {"sites": {"Au": {"isomer_shift_mm_per_s": null, "quadrupole_splitting_mm_per_s": 0.99, "Vzz_1e21_V_per_m2": 9.35, "asymmetry": 0.0, "Vzz_axis": "towards a neighbouring Li"}}}, "structure": {"cell": {"a": 8.03, "b": 4.649, "c": 5.432, "beta": 119.3}, "sites": [["Li", "4i", 0.1956, 0, 0.5866], ["Au", "2a", 0, 0, 0], ["Cd", "4i", 0.3983, 0, 0.1954]], "relaxed_in": "r²SCAN", "starting_structure": "a calculated one from the Alexandria database"}, "ground_state": {"method": "r²SCAN", "program": "dft", "energy_above_hull_meV_per_atom": 7, "magnetic_order": "none"}, "notes_on_the_results": {"notes": ["The parameters are for atoms at rest. Velocities are for the γ ray of 77.3 keV. The splitting has the sign of eQVzz, for the ground level's tabulated quadrupole moment Q of +547 mb (Stone, IAEA, INDC(NDS)-0833, 2021).", "At Au the isomer shift comes out as +3.30 mm/s.", "By Löwdin's projections in the DFT code, Au's d orbitals hold 9.82 electrons, and dxy + dx²−y² − (dxz + dyz)/2 − dz² is −0.02, with z along the axis of Vzz. These counts move charge from anions to cations, so they compare only between sites with like neighbours, and to about 0.03 electron. A positive imbalance makes Vzz more positive, but uneven p orbitals, which aren't counted, often outweigh it.", "The isomer shift is against a source in Pt, from the density at the nucleus by a straight line that is fitted to the measured shifts of 12 sites. It misses those by nearly a fifth of their range, so the shift isn't given as a value.", "The remaining notes are on the crystal's structure and ground state.", "The crystal's structure is within 0.1 Å of space group R-3m."]}, "run_times": {"this_property": ["r²SCAN single point with electric field gradients (5 atoms, 4,500 k-points): 2.8 min on 4 vCPUs (Intel Xeon).", "r²SCAN single point with electric field gradients on a coarser k-mesh as a check (5 atoms, 2,160 k-points): 40 s on 4 vCPUs (Intel Xeon).", "r²SCAN single point (5 atoms, 972 k-points): 23 s on 4 vCPUs (Intel Xeon).", "Together these used 15 vCPU-minutes."]}}